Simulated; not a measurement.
{"formula": "Be2(BO3)F", "space_group": "R-3c", "property": "electronic permittivity and Born charges", "method": {"name": "HSE06 perturbation theory, with the ions held, on the structure from r²SCAN", "program": "dft", "known_error": "In our tests of HSE06 on 19 crystals without moments, the electronic permittivity was typically 2% from the measured one, and at worst 35% too low."}, "notes": ["The indices and the reflectance, at normal incidence, hold well below the gap and above the vibrations, and the polarisability is by Clausius and Mossotti's relation. A single permittivity is a mean over directions, and the single index and the reflectance follow from the mean electronic permittivity. The principal indices are listed lowest first, and the birefringence is their spread.", "Tensors have x along a and y in the plane of a and b, and a Born tensor is that of the atom at its site's listed position, with a row for each direction of the field.", "The structure's stability wasn't tested in HSE06.", "The remaining notes are on the crystal's structure and ground state.", "The gap in r²SCAN is typically 20 to 30% too narrow, by our tests."], "structure": {"cell": {"a": 4.438, "c": 24.951}, "sites": [["Be", "12c", 0, 0, 0.0629], ["B", "6a", 0, 0, 0.25], ["O", "18e", 0.3087, 0, 0.25], ["F", "6b", 0, 0, 0]], "relaxed_in": "r²SCAN", "starting_structure": "a measured one from the Crystallography Open Database"}, "values": {"electronic_permittivity": 2.18, "refractive_index": 1.48, "principal_refractive_indices": [1.401, 1.515, 1.515], "birefringence": 0.114, "reflectance_below_the_gap": 0.037, "electronic_polarisability_Å3_per_formula_unit": 4.79, "electronic_permittivity_tensor": [[2.3, 0, 0], [0, 2.3, 0], [0, 0, 1.96]], "born_charges_e": [{"site": "Be", "mean": 1.88, "tensor": [[1.94, 0.14, 0], [-0.14, 1.94, 0], [0, 0, 1.76]]}, {"site": "B", "mean": 2.06, "tensor": [[2.71, 0, 0], [0, 2.71, 0], [0, 0, 0.75]]}, {"site": "O", "mean": -1.58, "tensor": [[-2.32, 0, 0], [0, -1.61, -0.2], [0, -0.22, -0.82]]}, {"site": "F", "mean": -1.07, "tensor": [[-0.7, -0.04, 0], [0.04, -0.7, 0], [0, 0, -1.81]]}]}, "ground_state": {"method": "r²SCAN", "program": "dft", "energy_above_hull_meV_per_atom": 0, "magnetic_order": "none"}, "run_times": {"this_property": ["HSE06 single point (14 atoms, 25 k-points): 6 s on 16 vCPUs (AMD EPYC).", "HSE06 DFPT permittivity and Born charges with their ground state (14 atoms, 25 k-points, further k-points of its own for the field's response): 22 s on 16 vCPUs (AMD EPYC).", "Together these used 7.5 vCPU-minutes."]}}